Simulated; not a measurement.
{"formula": "Ba2CrO3Cl", "space_group": "P4/nmm", "property": "magnetic ordering temperature, exchange couplings and magnons", "method": {"name": "r²SCAN+U (U = 1 eV on Cr) fit to collinear orders' energies, with a classical Monte Carlo", "program": "The DFT code and UppASD 6.0.2", "known_error": "On oxides and fluorides with a U it was mostly too low, and came within a quarter of the measured ordering temperature for 7 of 9 in our first test but only 1 of 11 in a second, where it gave 0.1 to 2 times the measured one, and it was far too high for a ferromagnetic iodide."}, "notes": ["These values belong to the calculated collinear order, which may well not be the real one, and another order would have others.", "The couplings are from the energies of collinear orders, with the relaxed crystal held. 11 runs were made, in cells of up to 28 atoms. The k-meshes have 16 to 32 points.", "The model leaves out anisotropy, which can hold a collinear order against a small gain.", "The Curie–Weiss temperature is much rougher than an ordering temperature, and can have the wrong sign where couplings compete.", "A coupling's neighbours are the number of such pairs that an atom of its first site has, on average.", "With the same couplings, quantum spins S would have mean-field and Curie–Weiss temperatures (S + 1)/S times as large as these classical ones.", "With a U the couplings and magnons may still be too strong. Classical spins order too low, which can hide that in the temperature.", "The remaining notes are on the crystal's structure and ground state.", "In our tests on oxides, the gap in r²SCAN with a U missed measured ones by 0.5 eV on average, and was about as often too wide as too narrow.", "r²SCAN+U can choose the wrong magnetic order, or give one to a crystal that really has none."], "caution": "Some of these results are doubtful; see the notes after them.", "structure": {"origin_choice": 2, "cell": {"a": 4.063, "c": 15.013}, "sites": [["Ba", "2c", 0.25, 0.25, 0.0956], ["Ba", "2c", 0.25, 0.25, 0.3445], ["Cr", "2c", 0.25, 0.25, 0.7916], ["O", "2c", 0.25, 0.25, 0.9162], ["O", "4f", 0.75, 0.25, 0.2266], ["Cl", "2c", 0.25, 0.25, 0.577]], "relaxed_in": "r²SCAN+U (U = 1 eV on Cr)", "starting_structure": "a calculated one from the Open Quantum Materials Database"}, "values": {"neel_temperature_K": null, "mean_field_temperature_K": null, "curie_weiss_temperature_K": 12, "model_keeps_the_order": false, "magnon_bandwidth_meV": null, "mean_spins_with_what_they_induce_μB": {"Cr": 3.0}, "chief_couplings": [{"pair": "Cr–Cr", "distance_Å": 4.06, "neighbours": 4, "spins": "parallel", "J_meV": 1.2}, {"pair": "Cr–Cr", "distance_Å": 5.75, "neighbours": 4, "spins": "parallel", "J_meV": -0.31}, {"pair": "Cr–Cr", "distance_Å": 6.89, "neighbours": 4, "spins": "opposed", "J_meV": -0.13}, {"pair": "Cr–Cr", "distance_Å": 9.21, "neighbours": 4, "spins": "opposed", "J_meV": 0.01}]}, "ground_state": {"method": "r²SCAN+U", "program": "dft", "energy_above_hull_meV_per_atom": 0, "magnetic_order": "antiferromagnetic", "kind_of_order_is_decided_in_this_method": false}, "notes_on_the_results": {"notes": ["They are fitted to E = −Σ J e·e over pairs of unit vectors, so a positive J favours parallel spins. There are 4 couplings, out to 9.2 Å, which take in those of longer bonds. The fit has no separate term for one bond within that reach, at 8.13 Å, so its coupling is either missing or taken in by others. The fit misses the energies by 0.00 meV per spin, where those energies span 5.1 meV per spin.", "All of one atom's couplings add up to: Cr +4.05 meV. In such a sum each counts as positive where it favours this order. In the model, parallel spins lie 0.47 meV per spin above this order, with the structure held.", "Cooled in UppASD, the model ends in another collinear order, 0.04 meV per spin below this order. That gain is 2.2% of the cooled state's energy. In that state the Cr–Cr pairs at 9.21 Å that are opposed in this order have a mean cosine of +1.00.", "In a classical Monte Carlo (UppASD) the cooled state orders at 8.8 K, against 16 K in mean field. Since that state isn't the collinear order that was calculated, neither of its temperatures is given as a value.", "The remaining notes are on the crystal's structure and ground state.", "The magnetic order is undecided, since the lowest states are too close to rank with confidence."]}, "run_times": {"this_property": ["r²SCAN+U single point, 11 runs (spin-polarised): from 12 s (14 atoms, 32 k-points) to 50 s (28 atoms, 16 k-points) on 4 vCPUs (Intel Xeon), summing to 5.8 min.", "UppASD, classical Heisenberg Monte Carlo temperature scan with the model's ground state (2 spins and 16 couplings per cell, supercells of some thousands of spins): 60 s on 16 vCPUs (AMD EPYC).", "Together these used 39 vCPU-minutes."]}}